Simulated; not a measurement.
{"formula": "Au5ZnBi", "space_group": "P4/mmm", "property": "Mössbauer parameters", "of": {"nucleus": "197Au"}, "method": {"name": "r²SCAN", "program": "dft", "known_error": "Those of linear gold(I) were 11 to 38% too small, and those of square-planar gold(III) up to 1.9 mm/s off, most of all where the measured one is near zero."}, "notes": ["Spin–orbit coupling is left out, which can move the gradients at and beside Au and Bi. In our tests it moved some heavy elements' by next to nothing, and Bi's in Bi₂Se₃ by over half."], "values": {"sites": {"Au1": {"isomer_shift_mm_per_s": null, "quadrupole_splitting_mm_per_s": -1.19, "Vzz_1e21_V_per_m2": -11.2, "asymmetry": 0, "Vzz_axis": "along c"}, "Au2": {"isomer_shift_mm_per_s": null, "quadrupole_splitting_mm_per_s": 0.92, "Vzz_1e21_V_per_m2": 8.59, "asymmetry": 0.24, "Vzz_axis": "along c"}}}, "structure": {"cell": {"a": 3.986, "c": 8.779}, "sites": [["Au", "1a", 0, 0, 0], ["Au", "4i", 0, 0.5, 0.237], ["Zn", "1c", 0.5, 0.5, 0], ["Bi", "1b", 0, 0, 0.5]], "relaxed_in": "r²SCAN", "starting_structure": "a calculated one from the Alexandria database"}, "ground_state": {"method": "r²SCAN", "program": "dft", "energy_above_hull_meV_per_atom": 68, "magnetic_order": "none"}, "notes_on_the_results": {"notes": ["The parameters are for atoms at rest. Velocities are for the γ ray of 77.3 keV. The splitting has the sign of eQVzz, for the ground level's tabulated quadrupole moment Q of +547 mb (Stone, IAEA, INDC(NDS)-0833, 2021). A site's number counts its element's sites in the structure's order.", "At Au1 the isomer shift comes out as +0.62 mm/s.", "At Au2 the isomer shift comes out as +1.07 mm/s.", "By Löwdin's projections in the DFT code, Au1's d orbitals hold 9.78 electrons, and dxy + dx²−y² − (dxz + dyz)/2 − dz² is +0.01, with z along the axis of Vzz; Au2's d orbitals hold 9.74 electrons, and dxy + dx²−y² − (dxz + dyz)/2 − dz² is 0.00, with z along the axis of Vzz. These counts move charge from anions to cations, so they compare only between sites with like neighbours, and to about 0.03 electron. A positive imbalance makes Vzz more positive, but uneven p orbitals, which aren't counted, often outweigh it.", "The isomer shift is against a source in Pt, from the density at the nucleus by a straight line that is fitted to the measured shifts of 12 sites. It misses those by nearly a fifth of their range, so the shift isn't given as a value."]}, "run_times": {"this_property": ["r²SCAN single point with electric field gradients (7 atoms, 2,890 k-points): 35 s on 4 vCPUs (Intel Xeon).", "r²SCAN single point with electric field gradients on a coarser k-mesh as a check (7 atoms, 1,210 k-points): 32 s on 4 vCPUs (Intel Xeon).", "r²SCAN single point (7 atoms, 576 k-points): 20 s on 4 vCPUs (AMD EPYC).", "Together these used 5.8 vCPU-minutes."]}}